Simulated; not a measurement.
{"formula": "InGa3O6", "space_group": "Cm", "property": "surface energy and band edges", "of": {"face": "(4 0 -1)", "terminations": ["Ga, with O at 0.26 Å beneath it as cut", "In, with O at 0.24 Å beneath it as cut"]}, "method": {"name": "r²SCAN on a slab", "program": "dft"}, "notes": ["The cut breaks 7.4 Ga–O (1.87 to 2.04 Å) and 7.4 In–O (2.18 to 2.20 Å) bonds per nm², for the two new faces together.", "The slab's two sides differ, so its energy and stress are their means, and any pair of numbers is in the order of the terminations.", "The slab is bare and stoichiometric. A learned potential (PET-OMat) chose its cut.", "The remaining notes are on the crystal's structure and ground state.", "The gap of an oxide of Zn, Cd, In or tetravalent Sn in r²SCAN is often half the real one."], "caution": "Some of these results are doubtful; see the notes after them.", "structure": {"cell": {"a": 11.506, "b": 3.174, "c": 6.763, "beta": 109.02}, "sites": [["In", "2a", 0, 0, 0], ["Ga", "2a", 0.2506, 0, 0.656], ["Ga", "2a", 0.4943, 0, 0.5226], ["Ga", "2a", 0.7876, 0, 0.2452], ["O", "2a", 0.3602, 0, 0.9164], ["O", "2a", 0.3065, 0, 0.4133], ["O", "2a", 0.6669, 0, 0.5822], ["O", "2a", 0.6329, 0, 0.074], ["O", "2a", 0.9572, 0, 0.291], ["O", "2a", 0.9924, 0, 0.6826]], "relaxed_in": "r²SCAN", "starting_structure": "a calculated one from the Alexandria database", "slab": {"atoms": 120, "thickness_A": 17.2, "surface_cell": {"a": 6.35, "b": 12.96, "gamma": 83.0}}}, "values": {"mean_surface_energy_J_per_m2": null, "ionisation_energy_eV": null, "electron_affinity_eV": null}, "ground_state": {"method": "r²SCAN", "program": "dft", "energy_above_hull_meV_per_atom": 96, "magnetic_order": "none"}, "notes_on_the_results": {"notes": ["As cut, the slab has an electric field inside, from a polar cut or from charge that passes between its sides, and it wasn't relaxed. Another termination of this face needn't have one. Such a field tilts a slab's levels, and makes its energy depend on its thickness. So its figures are unreliable, and none is given as a value.", "The remaining notes are on the crystal's structure and ground state.", "The crystal's relaxation moved far from the starting structure."], "on_the_method": {"known_error": "None applies, since it gives no value."}}, "run_times": {"this_property": ["The learned potential PET-OMat, first guess at the structure, which DFT may not use (10 atoms): 10 s on 4 vCPUs (Intel Xeon).", "The learned potential PET-OMat, screening and relaxations of candidate slabs, 6 runs (at most 128 atoms): from 89 s (1 face) to 5.6 min (13 faces) on 16 vCPUs (Intel Xeon), summing to 15 min.", "r²SCAN single point, 24 runs: from 16 s (20 atoms, 72 k-points) to 6.3 min (120 atoms, 40 k-points, cell with vacuum) on 16 vCPUs (AMD EPYC), summing to 40 min.", "r²SCAN single point, 8 runs: from 13 s (10 atoms, 112 k-points) to 3.2 min (10 atoms, 1,800 k-points) on 4 vCPUs, summing to 5.4 min.", "r²SCAN single point with band energies, 2 runs (10 atoms, bands at 1 k-point): 7 s (96 k-points) and 8 s (60 k-points) on 4 vCPUs (AMD EPYC).", "HSE06 single point with band energies (10 atoms, 96 k-points, bands at 3 k-points): 16 s on 16 vCPUs (AMD EPYC).", "Together these used 15 vCPU-hours.", "These runs were for 8 cuts of its faces together."]}}